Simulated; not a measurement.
{"material": "amorphous Si₇₇C₂₃ at 2.157 g/cm³", "family": "covalent amorphous films", "design": {"base": "Si", "second": "C", "second_percent": 23, "third": null, "third_percent": 0, "fourth": null, "fourth_percent": 0, "packing": 89}, "nominal_atomic_percent": {"C": 23.0, "Si": 77.0}, "method": "One cell of this glass, which learned potentials quenched from the melt and DFT then relaxed. One cell's values scatter about the glass's. Springs hindered gas molecules from forming while it was hot, and where there is Si they also hinder any O from bonding to C or H. The density is an input. So fast a quench leaves far more dangling bonds than a real film has, and the composition may really crystallise or unmix. VASP then calculated the cells in r²SCAN+rVV10 at one k-point, without spin. A cell counts as relaxed if no force is over 0.15 eV/Å. A learned potential proposes how the ions follow a strain or a field, and directions in which it slides are pinned. That can leave one cell's modulus a fifth too high. The moduli are Voigt's averages, an upper bound. Neighbours are counted within 0.4 Å of the sum of their covalent radii but not across four-membered rings, and their means are over the atoms other than hydrogen. The mean bond length averages each kind of bond's median, and leaves out bonds to hydrogen. The formation energy is from the elements' crystals and molecules, whose runs had their own cutoff and k-meshes, with no correction. The electrons' responses are plain r²SCAN's. The spectrum is of independent electrons on a finer mesh, with the empty bands raised by HSE06's shift. The index is at 633 nm, from ε∞ in a finite field, with that spectrum's dispersion. A defect's absorption can pull a cell's index below √ε∞.", "check_against_measurements": {"summary": "Against measurements on deposited films, at their measured densities, this method's mean error, and its root-mean-square error in a change, were: Young's modulus 15% high and 31% (9 cases, and 4 with no value); index 31% high and 76% (10 cases, and 7 with no value); dielectric constant κ 4% low and 23% (13 cases, and 1 with no value). Over amorphous materials of all sorts, they were 1% high and 2% for 50 bond lengths, and 1% high and 13% for 53 coordination numbers. The index did no better than predicting no change. No formation energy or thermal conductivity was compared.", "properties": {"Young's modulus": {"bar": "missed, with an error in a change of 31%, against a bar of 22% and 143% for predicting no change", "least_change_taken_as_resolved": "37%"}, "dielectric constant κ": {"bar": "missed, with an error in a change of 23%, against a bar of 15% and 40% for predicting no change", "least_change_taken_as_resolved": "27%"}, "mean bond length": {"bar": "missed, with an error in a change of 2.7% among films, against a bar of 2% and 22% for predicting no change", "least_change_taken_as_resolved": "4%"}, "mean coordination number": {"bar": "missed, with an error in a change of 13% (15% among films), against a bar of 10% and 69% for predicting no change", "least_change_taken_as_resolved": "17%"}}, "failed": {"refractive index": "an error in a change of 76%, against a bar of 3.5% and 18% for predicting no change"}}, "atoms_in_the_cell": {"C": 23, "Si": 77}, "density_g_per_cm3": 2.157, "youngs_modulus_gpa": 112.433, "mean_coordination": 3.88, "mean_bond_length_angstrom": 2.181, "formation_energy_ev_per_atom": 0.349, "pressure_gpa": -4.545, "bulk_modulus_gpa": 57.249, "shear_modulus_gpa": 47.939, "hse06_gap_between_levels_at_gamma_ev": 0.486, "failures": ["It gave no response to a field. Its gap in r²SCAN is under 0.25 eV, which is too narrow for a finite field."], "structure_from_the_learned_potential": {"cubic_cell_side_angstrom": 12.336, "positions_angstrom": {"C": [[5.403, 3.074, 4.541], [7.834, 1.655, 5.698], [6.452, 3.918, 7.32], [3.565, 4.096, 8.455], [2.49, 2.652, 10.897], [5.546, 11.507, 9.166], [6.969, 5.895, 5.149], [2.553, 2.688, 5.792], [4.924, 8.527, 5.13], [2.808, 4.332, 3.299], [0.28, 0.252, 10.208], [4.071, 5.449, 5.818], [9.991, 0.701, 12.22], [2.904, 0.89, 8.59], [2.397, 11.898, 11.835], [9.267, 9.777, 4.216], [9.436, 4.492, 6.192], [10.492, 2.048, 4.397], [5.595, 5.38, 2.514], [5.444, 2.154, 9.845], [5.598, 6.694, 7.792], [8.196, 4.115, 3.453], [4.953, 1.352, 6.901]], "Si": [[11.627, 3.554, 11.979], [10.848, 10.26, 5.352], [5.449, 1.479, 3.486], [2.661, 7.555, 1.702], [10.362, 3.493, 7.55], [5.468, 6.83, 5.828], [4.955, 10.114, 8.064], [7.775, 5.179, 6.71], [1.363, 9.563, 9.152], [5.658, 10.184, 5.853], [8.381, 6.029, 3.772], [10.678, 12.059, 6.893], [2.31, 0.876, 5.18], [9.255, 4.094, 11.84], [7.348, 6.594, 8.604], [9.012, 3.099, 4.884], [4.917, 7.994, 8.956], [4.809, 0.774, 8.66], [6.856, 3.158, 9.002], [0.985, 4.313, 3.049], [9.953, 11.109, 0.075], [3.918, 9.794, 2.152], [4.886, 4.974, 7.478], [2.192, 5.525, 8.463], [2.723, 10.071, 7.297], [3.011, 8.571, 5.439], [3.744, 5.589, 2.481], [6.589, 6.977, 2.185], [4.857, 2.105, 1.152], [4.558, 0.138, 5.379], [1.44, 0.617, 0.821], [0.353, 5.418, 5.015], [11.797, 2.323, 3.046], [3.699, 3.862, 4.817], [3.542, 8.276, 11.99], [2.399, 6.335, 6.149], [0.03, 10.591, 3.515], [8.506, 0.585, 7.211], [5.788, 7.333, 12.156], [0.901, 10.967, 11.083], [7.48, 10.429, 4.361], [0.256, 4.106, 8.237], [6.963, 8.29, 10.315], [6.201, 2.478, 6.158], [0.949, 0.426, 3.185], [1.126, 4.623, 0.752], [2.678, 7.569, 9.814], [8.709, 1.782, 11.265], [6.413, 4.508, 3.958], [6.027, 4.091, 1.144], [7.983, 10.419, 10.808], [2.536, 2.684, 0.474], [5.808, 11.407, 11.064], [9.519, 8.407, 5.618], [6.177, 1.372, 11.475], [11.333, 1.836, 6.07], [3.339, 2.406, 7.453], [5.472, 5.072, 11.448], [5.735, 8.913, 3.405], [7.369, 11.371, 8.674], [10.31, 6.021, 5.269], [1.976, 9.168, 3.335], [1.877, 12.213, 7.32], [7.517, 0.509, 4.153], [7.522, 4.934, 10.325], [12.291, 11.679, 8.589], [10.131, 10.678, 2.709], [9.692, 0.609, 3.373], [8.916, 2.11, 8.922], [11.794, 1.089, 11.711], [0.823, 3.326, 6.103], [3.805, 10.672, 12.235], [4.069, 3.46, 10.158], [9.977, 1.802, 1.454], [0.907, 3.525, 10.346], [2.116, 0.87, 10.298], [8.337, 3.554, 1.645]]}}, "structure_relaxed_by_dft": {"cubic_cell_side_angstrom": 12.336, "positions_angstrom": {"C": [[5.417, 3.082, 4.533], [7.83, 1.675, 5.674], [6.448, 3.926, 7.305], [3.562, 4.091, 8.444], [2.488, 2.666, 10.897], [5.564, 11.503, 9.165], [6.983, 5.908, 5.137], [2.551, 2.677, 5.775], [4.922, 8.527, 5.153], [2.824, 4.289, 3.257], [0.278, 0.302, 10.211], [4.064, 5.439, 5.8], [9.993, 0.713, 12.2], [2.904, 0.878, 8.577], [2.394, 11.895, 11.838], [9.251, 9.762, 4.319], [9.438, 4.485, 6.179], [10.489, 2.031, 4.378], [5.594, 5.392, 2.501], [5.447, 2.162, 9.829], [5.592, 6.684, 7.788], [8.212, 4.125, 3.425], [4.959, 1.356, 6.878]], "Si": [[11.661, 3.638, 11.964], [10.867, 10.208, 5.42], [5.445, 1.489, 3.472], [2.756, 7.607, 1.753], [10.352, 3.476, 7.525], [5.468, 6.822, 5.819], [4.894, 10.115, 8.081], [7.772, 5.175, 6.693], [1.3, 9.514, 9.183], [5.654, 10.18, 5.896], [8.394, 6.045, 3.766], [10.666, 12.061, 6.877], [2.304, 0.848, 5.164], [9.252, 4.095, 11.787], [7.376, 6.599, 8.565], [9.017, 3.11, 4.85], [4.918, 7.983, 8.964], [4.817, 0.776, 8.64], [6.858, 3.165, 8.983], [0.982, 4.253, 3.03], [9.901, 11.135, 0.094], [3.957, 9.826, 2.187], [4.88, 4.975, 7.469], [2.182, 5.525, 8.447], [2.679, 10.065, 7.338], [3.008, 8.569, 5.462], [3.737, 5.583, 2.472], [6.596, 7.004, 2.188], [4.828, 2.121, 1.149], [4.548, 0.124, 5.355], [1.452, 0.64, 0.842], [0.349, 5.374, 5.005], [11.813, 2.297, 3.03], [3.71, 3.852, 4.794], [3.535, 8.275, 11.991], [2.386, 6.323, 6.134], [0.065, 10.544, 3.585], [8.502, 0.599, 7.143], [5.795, 7.338, 12.16], [0.877, 10.979, 11.064], [7.471, 10.459, 4.415], [0.262, 4.045, 8.217], [6.958, 8.271, 10.292], [6.204, 2.492, 6.146], [0.939, 0.39, 3.194], [1.173, 4.711, 0.764], [2.674, 7.521, 9.841], [8.708, 1.794, 11.231], [6.417, 4.519, 3.949], [6.029, 4.086, 1.132], [7.979, 10.423, 10.809], [2.503, 2.719, 0.495], [5.801, 11.419, 11.08], [9.476, 8.39, 5.778], [6.179, 1.391, 11.477], [11.336, 1.832, 6.054], [3.342, 2.4, 7.436], [5.482, 5.077, 11.438], [5.754, 8.946, 3.426], [7.403, 11.429, 8.686], [10.321, 6.063, 5.306], [2.014, 9.166, 3.357], [1.872, 12.197, 7.298], [7.503, 0.508, 4.13], [7.51, 4.947, 10.285], [12.266, 11.742, 8.579], [10.178, 10.641, 2.85], [9.677, 0.574, 3.385], [8.903, 2.087, 8.893], [11.813, 1.129, 11.742], [0.821, 3.298, 6.089], [3.815, 10.668, 12.26], [4.072, 3.46, 10.146], [9.947, 1.757, 1.484], [0.871, 3.449, 10.304], [2.144, 0.873, 10.292], [8.344, 3.567, 1.61]]}}, "run_times": ["melt and quenches on learned NEPs in LAMMPS, and an anneal on PET-MAD-S 1.6, 6 runs (100 atoms): 2,195 to 5,646 s each on 4 vCPUs (AMD EPYC, Intel Xeon).", "r²SCAN+rVV10 relaxation in VASP, 5 runs (100 atoms): 448 to 640 s each on 16 vCPUs (AMD EPYC).", "r²SCAN response to a field in VASP, with no result, 2 runs: 113 to 133 s each on 16 vCPUs (AMD EPYC).", "r²SCAN+rVV10 elastic constants in VASP, 5 runs (100 atoms): 1,161 to 1,687 s each on 16 vCPUs (AMD EPYC).", "HSE06 levels in VASP, 3 runs (100 atoms): 95 to 170 s each on 16 vCPUs (AMD EPYC).", "r²SCAN optical spectrum in VASP, 3 runs (100 atoms): 310 to 737 s each on 16 vCPUs (AMD EPYC, Intel Xeon).", "r²SCAN response to a field in VASP (100 atoms): 2,941 s on 16 vCPUs (AMD EPYC).", "r²SCAN+rVV10 force constants in VASP (100 atoms): 814 s on 16 vCPUs (AMD EPYC)."]}